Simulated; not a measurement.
{"formula": "Ni(BF4)2", "space_group": "C2/c", "property": "effective masses", "method": {"name": "r²SCAN+U+rVV10 without spin–orbit coupling or phonons, as the bare bands' conductivity masses, averaged over each edge's carriers at 300 K", "program": "The DFT code and BoltzTraP2 26.3.1"}, "notes": ["A carrier's mass is the harmonic mean over directions.", "The distance to the next band is the least at one k-point, among the states within 0.1 eV of the edge.", "A density-of-states mass is that of one band with both spins which would hold as many carriers.", "The moments are held in their order, which a real crystal may have lost at 300 K. Another order, even of nearly the same energy, can halve or double a heavy mass.", "Values are capped at 50 mₑ. A heavier mass is only rough, and the interpolation's noise can make it far too light.", "These masses can depend strongly on the U, and with the same U two codes differed by a quarter in one of our tests. Real carriers in such a crystal may hop as small polarons, which are left out.", "Coordinates of k are in the reciprocal axes of the conventional cell.", "The remaining notes are on the crystal's structure and ground state.", "In our tests on five chlorides and bromides, the gap in r²SCAN with a U was up to 1.5 eV too narrow. We have tested no fluoride, whose gap may be several eV too narrow.", "r²SCAN+U+rVV10 can choose the wrong magnetic order, or give one to a crystal that really has none."], "caution": "Some of these results are doubtful; see the notes after them.", "structure": {"cell": {"a": 11.914, "b": 6.277, "c": 8.919, "beta": 130.27}, "sites": [["Ni", "4e", 0, 0.0021, 0.25], ["B", "8f", 0.0944, 0.2526, 0.543], ["F", "8f", 0.051, 0.2352, 0.1449], ["F", "8f", 0.0852, 0.2235, 0.6928], ["F", "8f", 0.1658, 0.0712, 0.5392], ["F", "8f", 0.1591, 0.4375, 0.5639]], "relaxed_in": "r²SCAN+U+rVV10 (U = 2.4 eV on Ni)", "starting_structure": "a calculated one from the Alexandria database"}, "values": {"electron_mass_mₑ": "over 50", "electron_masses_by_direction_mₑ": {"at 5° from c": "over 50", "at 5° from the normal to the bc plane": "over 50", "along b": "over 50"}, "electron_density_of_states_mass_mₑ": 23, "effective_density_of_conduction_states_at_300_K_per_cm3": 2.7e+21, "conduction_bottom_at": "Γ", "distance_to_the_next_conduction_band_of_its_spin_eV": 0.0, "distance_to_the_conduction_bottom_of_the_other_spin_eV": 2.49, "hole_mass_mₑ": "over 50", "hole_masses_by_direction_mₑ": {"at 2° from c": 23, "at 2° from the normal to the bc plane": "over 50", "along b": "over 50"}, "hole_density_of_states_mass_mₑ": 20, "effective_density_of_valence_states_at_300_K_per_cm3": 2.2e+21, "valence_top_at": "near k = (0.5, 0, −0.5)", "distance_to_the_next_valence_band_of_its_spin_eV": 0.0, "distance_to_the_valence_top_of_the_other_spin_eV": 0.11}, "ground_state": {"method": "r²SCAN+U+rVV10", "program": "dft", "energy_above_hull_meV_per_atom": 18, "magnetic_order": "ferromagnetic", "kind_of_order_is_decided_in_this_method": false}, "notes_on_the_results": {"notes": ["Electrons, whose edge lies at Γ: 89 mₑ at 5° from c, 280 at 5° from the normal to the bc plane and 440 along b, with a harmonic mean of 180. Their density-of-states mass, that of one band with both spins which would hold as many carriers as all their valleys do, is 22.9 mₑ. At the edge's own wavevector, the next band of its spin lies 0.06 eV higher. Among the states within 0.1 eV of the edge, that vertical distance falls to zero. The other spin's edge lies about 2.49 eV higher.", "Holes, whose edge lies at a point near k = (0.5, 0, −0.5): 23.0 mₑ at 2° from c, 110 at 2° from the normal to the bc plane and 190 along b, with a harmonic mean of 52. Their density-of-states mass, that of one band with both spins which would hold as many carriers as all their valleys do, is 19.8 mₑ. At the edge's own wavevector, the next band of its spin lies 0.05 eV lower. Among the states within 0.1 eV of the edge, that vertical distance falls to zero. The other spin's edge lies about 0.11 eV lower.", "HSE06 puts the valence top near k = (0.67, 0, −0.67), so the holes' masses may differ from these.", "The interpolation failed our checks on a uniform k-mesh of 245 points, so these masses are from one of 560, with any finer points near the band edges.", "The remaining notes are on the crystal's structure and ground state.", "The magnetic order is undecided, since the lowest states are too close to rank with confidence.", "The gap depends on the order: in r²SCAN+U+rVV10 and on the same k-points, another state, with opposed spins and no net moment, has a gap that is 0.08 eV wider."], "on_the_method": {"known_error": "We have no test on magnets or on bands as narrow as its electrons' and holes', whose masses depend strongly on the functional and the U, and whose real carriers often hop as small polarons."}}, "run_times": {"this_property": ["r²SCAN+U+rVV10 single point with band energies, 11 runs (22 atoms, 160 k-points, spin-polarised): from 14 s (bands at 31 k-points) to 66 s (bands at 320 k-points) on 16 vCPUs (AMD EPYC), summing to 7.0 min.", "BoltzTraP2, band interpolation and Boltzmann transport, 2 runs (22 atoms, 14 bands): 6 s (167 irreducible k-points) and 16 s (939 irreducible k-points) on 4 vCPUs (Intel Xeon).", "Together these used 1.9 vCPU-hours."]}}